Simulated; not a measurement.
{"formula": "YSc3O6", "space_group": "P2_1/m", "property": "Seebeck coefficient against doping and temperature", "of": {"carriers": "electrons"}, "method": {"name": "Boltzmann equation at a constant relaxation time, on HSE06's bands with spin–orbit coupling, as our own script fitted them to its levels and r²SCAN's", "program": "The DFT code and BoltzTraP2 26.3.1", "known_error": "In our only tests with gaps over 1 eV in r²SCAN, on three oxides and TiCoSb, whose gaps reach 2.2 eV, it fell short of all 14 measured coefficients, typically by a third. Our checks add no k-points between the lines that a note describes, so a value can occasionally be off by several times what they show, above all where many bands cross near an edge, as in a supercell."}, "notes": ["Each mass is that of one parabolic band with as many electrons and the same conductivity or Seebeck coefficient.", "The values without an axis are for grains of all orientations side by side. In so low a symmetry the axes are the conductivity's principal ones, which are found anew at each doping and temperature.", "While one sign of carrier conducts, the coefficient depends on how the relaxation time changes with energy, and not on its length. The second set of values has scattering in proportion to the density of states, which in doped crystals missed measurements by more, nearly always falling short, and sometimes had the wrong sign.", "The highest power factor is sought among the dopings of 10¹⁷ to 10²¹ per cm³ that give the coefficient the carriers' own sign, and leave the Fermi level within 0.5 eV of the gap.", "Doping only moves the Fermi level in the static crystal's bands, which is crude at 10²¹ per cm³. Phonon drag and polarons are left out, and whether the crystal can be so doped or so heated isn't calculated.", "The remaining notes are on the crystal's structure and ground state.", "The gap in r²SCAN is typically 20 to 30% too narrow, by our tests."], "values": {"net_doping_per_cm3": [1e+18, 1e+19, 1e+20, 1e+21], "seebeck_coefficient_microvolt_per_K": {"300 K": [-492, -296, -122, -25], "600 K": [-581, -384, -194, -47], "900 K": [-630, -432, -238, -69]}, "seebeck_coefficient_with_scattering_by_density_of_states_microvolt_per_K": {"300 K": [-446, -252, -88, -13], "600 K": [-533, -336, -150, -35], "900 K": [-583, -385, -194, -54]}, "seebeck_coefficient_by_axis_microvolt_per_K": {"best conducting": {"300 K": [-492, -297, -123, -35], "600 K": [-585, -388, -200, -63], "900 K": [-640, -442, -249, -86]}, "second": {"300 K": [-490, -295, -120, -13], "600 K": [-576, -378, -188, -25], "900 K": [-618, -420, -225, -45]}, "third": {"300 K": [-492, -296, -122, -7], "600 K": [-578, -380, -190, -20], "900 K": [-619, -421, -225, -38]}}, "conductivity_over_relaxation_time_1e18_per_ohm_m_s": {"300 K": [0.03, 0.3, 2.9, 23], "600 K": [0.029, 0.29, 2.8, 22], "900 K": [0.027, 0.27, 2.7, 21]}, "conductivity_over_relaxation_time_by_axis_1e18_per_ohm_m_s": {"best conducting": {"300 K": [0.045, 0.45, 4.4, 41], "600 K": [0.044, 0.44, 4.3, 40], "900 K": [0.043, 0.43, 4.2, 39]}, "second": {"300 K": [0.027, 0.27, 2.6, 18], "600 K": [0.025, 0.25, 2.5, 16], "900 K": [0.023, 0.23, 2.2, 15]}, "third": {"300 K": [0.018, 0.18, 1.7, 12], "600 K": [0.017, 0.17, 1.7, 11], "900 K": [0.016, 0.16, 1.5, 9.6]}}, "fermi_level_above_the_conduction_band_bottom_eV": {"300 K": [-0.08, -0.02, 0.07, 0.33], "600 K": [-0.22, -0.1, 0.04, 0.33], "900 K": [-0.38, -0.2, -0.01, 0.32]}, "conductivity_mass_in_electron_masses": {"300 K": [0.94, 0.94, 0.96, 1.2], "600 K": [0.98, 0.98, 1.0, 1.3], "900 K": [1.0, 1.0, 1.1, 1.3]}, "seebeck_mass_in_electron_masses": {"300 K": [0.99, 0.99, 0.99, 0.82], "600 K": [0.99, 0.99, 0.98, 0.79], "900 K": [0.96, 0.96, 0.95, 0.79]}, "highest_power_factor_over_relaxation_time_1e10_W_per_m_K2_s": {"300 K": 4.4, "600 K": 11, "900 K": 18}, "doping_at_that_power_factor_per_cm3": {"300 K": 8e+19, "600 K": 2e+20, "900 K": 3e+20}, "seebeck_coefficient_at_that_power_factor_microvolt_per_K": {"300 K": -134, "600 K": -146, "900 K": -162}, "gap_of_these_bands_eV": 4.27}, "structure": {"cell": {"a": 8.65, "b": 3.183, "c": 8.791, "beta": 108.04}, "sites": [["Y", "2e", 0.0567, 0.25, 0.1948], ["Sc", "2e", 0.1676, 0.25, 0.5907], ["Sc", "2e", 0.4519, 0.25, 0.3308], ["Sc", "2e", 0.677, 0.25, 0.0091], ["O", "2e", 0.1179, 0.25, 0.9559], ["O", "2e", 0.3975, 0.25, 0.5584], ["O", "2e", 0.465, 0.25, 0.102], ["O", "2e", 0.7219, 0.25, 0.7703], ["O", "2e", 0.7949, 0.25, 0.2573], ["O", "2e", 0.9243, 0.25, 0.5924]], "relaxed_in": "r²SCAN", "starting_structure": "a calculated one from the Alexandria database"}, "ground_state": {"method": "r²SCAN", "program": "dft", "energy_above_hull_meV_per_atom": 42, "magnetic_order": "none"}, "notes_on_the_results": {"notes": ["The bands are r²SCAN's, corrected by a fit to HSE06's own levels at 38 k-points. Near the edges the fit misses a point that is left out of it by about 2 meV, on average.", "The bands have a gap of 4.27 eV, against a gap of 3.19 eV in r²SCAN with spin–orbit coupling.", "Within 0.3 eV of their bottom, the conduction bands have minima at Γ (one valley).", "The sums count the calculated bands' states within 1.2 eV of the band edges, with BoltzTraP2's limit on the Fermi function's argument (fd._FD_XMAX) set to 60. For the second set, our script finds the mean squared velocity at each energy in bins of 0.005 meV, on up to eight randomly shifted k-meshes.", "BoltzTraP2 interpolated the bands from 414 k-points that symmetry leaves distinct, and misses further points near the edges by about 1 meV. The crystal's lattice planes lie up to 8.4 Å apart, so each k-point near a band edge was put on a line of 12 across the zone, at right angles to those planes. As a check, the sums were repeated with lines of half as many, and with a Fourier series that is smoother from one line to the next, each time with other random shifts. That changes the given tables of Seebeck coefficients and conductivities by 2% or less, with a coefficient's size taken as at least 86 μV/K and at most 500."]}, "run_times": {"this_property": ["r²SCAN+SOC single point with band energies, 9 runs (20 atoms, 48 k-points): from 15 s (bands at 5 k-points) to 2.1 min (bands at 73 k-points) on 16 vCPUs, summing to 8.5 min.", "Gaussian-process model of a hybrid's correction to the bands, 3 runs: 1 to 2 s each on 4 vCPUs (AMD EPYC), summing to 5 s.", "HSE06+SOC single point with band energies, 3 runs (20 atoms, 18 k-points, light settings): from 2.1 min (bands at 9 k-points) to 4.8 min (bands at 12 k-points) on 16 vCPUs (AMD EPYC), summing to 9.2 min.", "BoltzTraP2, band interpolation and Boltzmann transport, 3 runs (20 atoms, 11 bands): from 15 s (414 irreducible k-points) to 18 s (244 irreducible k-points) on 4 vCPUs (AMD EPYC), summing to 51 s.", "BoltzTraP2, band interpolation and search for valleys (20 atoms, 11 bands, 129 irreducible k-points): 4 s on 4 vCPUs (AMD EPYC).", "Together these used 4.8 vCPU-hours."]}}